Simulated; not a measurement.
{"formula": "Ta2Pt3Se8", "space_group": "Pbam", "property": "infrared spectrum", "method": {"name": "r²SCAN, from the harmonic vibrations at Γ and the Born charges", "program": "dft", "known_error": "In our tests of r²SCAN on 200 measured infrared and Raman lines of 41 crystals, half of the frequencies were within 1.6% and nine in ten within 7%, soft ones worst, but no intensity was compared with a measurement."}, "notes": ["By symmetry, the optical modes are 12Ag + 12B1g + 6B2g + 6B3g, seen in Raman spectra alone; 6B1u + 13B2u + 13B3u, seen in infrared spectra alone; and 7Au, seen in neither.", "Only a few kinds of bond are examined in naming a mode's motion, so it may also stretch others.", "The lines are at their harmonic, transverse frequencies. Stability away from Γ wasn't calculated. Intensities are areas, averaged over directions and for a mole of the formula as it's written. A relative one has the largest as 100, and is null where symmetry forbids the line. Brackets give the direction of the field that is absorbed. Only the main shares of the kinetic energy are given.", "The values leave out spin–orbit coupling."], "caution": "Some of these results are doubtful; see the notes after them.", "values": {"infrared_active_lines": 32, "strongest_line_cm-1": 205, "its_intensity_km_per_mol": 235, "total_intensity_km_per_mol": 613, "highest_polar_longitudinal_frequency_cm-1": 262, "lines": [{"frequency_cm-1": 14, "symmetry": "B2g", "relative_intensity": null, "raman_active": true, "kinetic_energy": "Se 44%, Ta 30%, Pt 26%"}, {"frequency_cm-1": 26, "symmetry": "B3g", "relative_intensity": null, "raman_active": true, "kinetic_energy": "Se 43%, Pt 32%, Ta 25%"}, {"frequency_cm-1": 27, "symmetry": "Ag", "relative_intensity": null, "raman_active": true, "kinetic_energy": "Se 41%, Pt 40%, Ta 19%"}, {"frequency_cm-1": 31, "symmetry": "Au", "relative_intensity": null, "raman_active": false, "kinetic_energy": "Pt 48%, Se 36%, Ta 17%"}, {"frequency_cm-1": 42, "symmetry": "B1g", "relative_intensity": null, "raman_active": true, "kinetic_energy": "Pt 44%, Se 41%, Ta 15%"}, {"frequency_cm-1": 42, "symmetry": "B3u (∥ a)", "relative_intensity": 0, "raman_active": false, "kinetic_energy": "Pt 53%, Se 45%"}, {"frequency_cm-1": 47, "symmetry": "Au", "relative_intensity": null, "raman_active": false, "kinetic_energy": "Pt 89%"}, {"frequency_cm-1": 48, "symmetry": "B1u (∥ c)", "relative_intensity": 15, "raman_active": false, "kinetic_energy": "Pt 91%"}, {"frequency_cm-1": 49, "symmetry": "B2u (∥ b)", "relative_intensity": 0, "raman_active": false, "kinetic_energy": "Pt 43%, Se 40%, Ta 18%"}, {"frequency_cm-1": 53, "symmetry": "Ag", "relative_intensity": null, "raman_active": true, "kinetic_energy": "Pt 38%, Se 34%, Ta 28%"}, {"frequency_cm-1": 54, "symmetry": "B3u (∥ a)", "relative_intensity": 5, "raman_active": false, "kinetic_energy": "Se 40%, Pt 35%, Ta 25%"}, {"frequency_cm-1": 57, "symmetry": "B2u (∥ b)", "relative_intensity": 0, "raman_active": false, "kinetic_energy": "Se 49%, Pt 48%"}, {"frequency_cm-1": 66, "symmetry": "B3g", "relative_intensity": null, "raman_active": true, "kinetic_energy": "Se 51%, Ta 26%, Pt 23%"}, {"frequency_cm-1": 67, "symmetry": "Au", "relative_intensity": null, "raman_active": false, "kinetic_energy": "Se 48%, Ta 35%, Pt 17%"}, {"frequency_cm-1": 67, "symmetry": "B2g", "relative_intensity": null, "raman_active": true, "kinetic_energy": "Se 50%, Pt 29%, Ta 21%"}, {"frequency_cm-1": 69, "symmetry": "B1g", "relative_intensity": null, "raman_active": true, "kinetic_energy": "Pt 40%, Se 39%, Ta 21%"}, {"frequency_cm-1": 72, "symmetry": "B1u (∥ c)", "relative_intensity": 27, "raman_active": false, "kinetic_energy": "Se 47%, Ta 27%, Pt 26%"}, {"frequency_cm-1": 86, "symmetry": "B1g", "relative_intensity": null, "raman_active": true, "kinetic_energy": "Se 45%, Ta 40%, Pt 15%"}, {"frequency_cm-1": 87, "symmetry": "Ag", "relative_intensity": null, "raman_active": true, "kinetic_energy": "Se 53%, Ta 34%"}, {"frequency_cm-1": 94, "symmetry": "B3u (∥ a)", "relative_intensity": 7, "raman_active": false, "kinetic_energy": "Pt 65%, Se 32%"}, {"frequency_cm-1": 97, "symmetry": "B2u (∥ b)", "relative_intensity": 1, "raman_active": false, "kinetic_energy": "Pt 39%, Se 38%, Ta 23%"}, {"frequency_cm-1": 107, "symmetry": "B2u (∥ b)", "relative_intensity": 1, "raman_active": false, "kinetic_energy": "Pt 64%, Se 27%"}, {"frequency_cm-1": 109, "symmetry": "B3u (∥ a)", "relative_intensity": 0, "raman_active": false, "kinetic_energy": "Se 37%, Pt 33%, Ta 29%"}, {"frequency_cm-1": 127, "symmetry": "B2u (∥ b)", "relative_intensity": 9, "raman_active": false, "kinetic_energy": "Pt 41%, Ta 36%, Se 23%"}, {"frequency_cm-1": 128, "symmetry": "B1g", "relative_intensity": null, "raman_active": true, "kinetic_energy": "Pt 49%, Ta 29%, Se 22%"}, {"frequency_cm-1": 133, "symmetry": "Ag", "relative_intensity": null, "raman_active": true, "kinetic_energy": "Pt 59%, Ta 22%, Se 19%"}, {"frequency_cm-1": 134, "symmetry": "B3u (∥ a)", "relative_intensity": 7, "raman_active": false, "kinetic_energy": "Pt 52%, Ta 26%, Se 21%"}, {"frequency_cm-1": 143, "symmetry": "B2g", "relative_intensity": null, "raman_active": true, "kinetic_energy": "Se 100%", "motion": "stretches Ta–Se"}, {"frequency_cm-1": 144, "symmetry": "B3g", "relative_intensity": null, "raman_active": true, "kinetic_energy": "Se 100%", "motion": "stretches Ta–Se"}, {"frequency_cm-1": 150, "symmetry": "Au", "relative_intensity": null, "raman_active": false, "kinetic_energy": "Se 100%", "motion": "stretches Ta–Se"}, {"frequency_cm-1": 150, "symmetry": "B1u (∥ c)", "relative_intensity": 2, "raman_active": false, "kinetic_energy": "Se 100%", "motion": "stretches Ta–Se"}, {"frequency_cm-1": 156, "symmetry": "B1g", "relative_intensity": null, "raman_active": true, "kinetic_energy": "Se 88%", "motion": "stretches Ta–Se"}, {"frequency_cm-1": 157, "symmetry": "Ag", "relative_intensity": null, "raman_active": true, "kinetic_energy": "Se 86%"}, {"frequency_cm-1": 158, "symmetry": "B3u (∥ a)", "relative_intensity": 2, "raman_active": false, "kinetic_energy": "Se 84%", "motion": "stretches Ta–Se"}, {"frequency_cm-1": 163, "symmetry": "B2u (∥ b)", "relative_intensity": 3, "raman_active": false, "kinetic_energy": "Se 81%"}, {"frequency_cm-1": 175, "symmetry": "B2u (∥ b)", "relative_intensity": 5, "raman_active": false, "kinetic_energy": "Se 82%"}, {"frequency_cm-1": 175, "symmetry": "B1g", "relative_intensity": null, "raman_active": true, "kinetic_energy": "Se 81%"}, {"frequency_cm-1": 176, "symmetry": "B3u (∥ a)", "relative_intensity": 6, "raman_active": false, "kinetic_energy": "Se 77%, Ta 20%"}, {"frequency_cm-1": 177, "symmetry": "Ag", "relative_intensity": null, "raman_active": true, "kinetic_energy": "Se 80%, Ta 19%"}, {"frequency_cm-1": 186, "symmetry": "B1u (∥ c)", "relative_intensity": 0, "raman_active": false, "kinetic_energy": "Se 100%", "motion": "stretches Pt–Se"}, {"frequency_cm-1": 186, "symmetry": "B3g", "relative_intensity": null, "raman_active": true, "kinetic_energy": "Se 100%", "motion": "stretches Pt–Se"}, {"frequency_cm-1": 186, "symmetry": "B2g", "relative_intensity": null, "raman_active": true, "kinetic_energy": "Se 100%", "motion": "stretches Pt–Se"}, {"frequency_cm-1": 186, "symmetry": "Au", "relative_intensity": null, "raman_active": false, "kinetic_energy": "Se 100%", "motion": "stretches Pt–Se"}, {"frequency_cm-1": 198, "symmetry": "B3g", "relative_intensity": null, "raman_active": true, "kinetic_energy": "Se 52%, Ta 48%", "motion": "stretches Ta–Se"}, {"frequency_cm-1": 199, "symmetry": "B2g", "relative_intensity": null, "raman_active": true, "kinetic_energy": "Se 51%, Ta 49%", "motion": "stretches Ta–Se"}, {"frequency_cm-1": 200, "symmetry": "B1g", "relative_intensity": null, "raman_active": true, "kinetic_energy": "Se 95%", "motion": "stretches Pt–Se"}, {"frequency_cm-1": 202, "symmetry": "Ag", "relative_intensity": null, "raman_active": true, "kinetic_energy": "Se 95%", "motion": "stretches Pt–Se"}, {"frequency_cm-1": 205, "symmetry": "Au", "relative_intensity": null, "raman_active": false, "kinetic_energy": "Se 55%, Ta 44%", "motion": "stretches Ta–Se"}, {"frequency_cm-1": 205, "symmetry": "B1u (∥ c)", "relative_intensity": 100, "raman_active": false, "kinetic_energy": "Se 54%, Ta 44%", "motion": "stretches Ta–Se"}, {"frequency_cm-1": 210, "symmetry": "B1g", "relative_intensity": null, "raman_active": true, "kinetic_energy": "Se 95%"}, {"frequency_cm-1": 210, "symmetry": "B2u (∥ b)", "relative_intensity": 14, "raman_active": false, "kinetic_energy": "Se 62%, Pt 19%, Ta 18%", "motion": "stretches Pt–Se and Ta–Se"}, {"frequency_cm-1": 211, "symmetry": "Ag", "relative_intensity": null, "raman_active": true, "kinetic_energy": "Se 94%"}, {"frequency_cm-1": 213, "symmetry": "B3u (∥ a)", "relative_intensity": 2, "raman_active": false, "kinetic_energy": "Se 66%, Pt 19%, Ta 15%", "motion": "stretches Pt–Se and Ta–Se"}, {"frequency_cm-1": 221, "symmetry": "B2u (∥ b)", "relative_intensity": 5, "raman_active": false, "kinetic_energy": "Se 75%, Pt 21%", "motion": "stretches Pt–Se and Ta–Se"}, {"frequency_cm-1": 221, "symmetry": "B1g", "relative_intensity": null, "raman_active": true, "kinetic_energy": "Se 59%, Ta 24%, Pt 17%", "motion": "stretches Ta–Se and Pt–Se"}, {"frequency_cm-1": 222, "symmetry": "B3u (∥ a)", "relative_intensity": 0, "raman_active": false, "kinetic_energy": "Se 78%, Pt 19%", "motion": "stretches Pt–Se and Ta–Se"}, {"frequency_cm-1": 224, "symmetry": "Ag", "relative_intensity": null, "raman_active": true, "kinetic_energy": "Se 64%, Ta 20%, Pt 16%", "motion": "stretches Ta–Se and Pt–Se"}, {"frequency_cm-1": 229, "symmetry": "B3g", "relative_intensity": null, "raman_active": true, "kinetic_energy": "Se 55%, Pt 45%", "motion": "stretches Pt–Se"}, {"frequency_cm-1": 229, "symmetry": "Au", "relative_intensity": null, "raman_active": false, "kinetic_energy": "Se 55%, Pt 45%", "motion": "stretches Pt–Se"}, {"frequency_cm-1": 229, "symmetry": "B2g", "relative_intensity": null, "raman_active": true, "kinetic_energy": "Se 55%, Pt 44%", "motion": "stretches Pt–Se"}, {"frequency_cm-1": 229, "symmetry": "B1u (∥ c)", "relative_intensity": 6, "raman_active": false, "kinetic_energy": "Se 55%, Pt 44%", "motion": "stretches Pt–Se"}, {"frequency_cm-1": 235, "symmetry": "B3u (∥ a)", "relative_intensity": 0, "raman_active": false, "kinetic_energy": "Se 63%, Pt 35%", "motion": "stretches Pt–Se"}, {"frequency_cm-1": 237, "symmetry": "B2u (∥ b)", "relative_intensity": 0, "raman_active": false, "kinetic_energy": "Se 63%, Pt 34%", "motion": "stretches Pt–Se"}, {"frequency_cm-1": 244, "symmetry": "Ag", "relative_intensity": null, "raman_active": true, "kinetic_energy": "Se 97%", "motion": "stretches Pt–Se"}, {"frequency_cm-1": 245, "symmetry": "B1g", "relative_intensity": null, "raman_active": true, "kinetic_energy": "Se 98%", "motion": "stretches Pt–Se"}, {"frequency_cm-1": 245, "symmetry": "B3u (∥ a)", "relative_intensity": 0, "raman_active": false, "kinetic_energy": "Se 79%, Pt 20%", "motion": "stretches Pt–Se"}, {"frequency_cm-1": 246, "symmetry": "B2u (∥ b)", "relative_intensity": 3, "raman_active": false, "kinetic_energy": "Se 83%, Pt 16%", "motion": "stretches Pt–Se"}, {"frequency_cm-1": 253, "symmetry": "B2u (∥ b)", "relative_intensity": 7, "raman_active": false, "kinetic_energy": "Se 74%, Ta 23%", "motion": "stretches Ta–Se"}, {"frequency_cm-1": 254, "symmetry": "B3u (∥ a)", "relative_intensity": 28, "raman_active": false, "kinetic_energy": "Se 76%, Ta 23%", "motion": "stretches Ta–Se"}, {"frequency_cm-1": 254, "symmetry": "Ag", "relative_intensity": null, "raman_active": true, "kinetic_energy": "Se 75%, Ta 25%", "motion": "stretches Ta–Se"}, {"frequency_cm-1": 256, "symmetry": "B1g", "relative_intensity": null, "raman_active": true, "kinetic_energy": "Se 73%, Ta 22%", "motion": "stretches Ta–Se and Pt–Se"}, {"frequency_cm-1": 257, "symmetry": "Ag", "relative_intensity": null, "raman_active": true, "kinetic_energy": "Se 63%, Ta 21%, Pt 16%", "motion": "stretches Ta–Se and Pt–Se"}, {"frequency_cm-1": 258, "symmetry": "B1g", "relative_intensity": null, "raman_active": true, "kinetic_energy": "Se 65%, Ta 22%", "motion": "stretches Ta–Se and Pt–Se"}, {"frequency_cm-1": 260, "symmetry": "B2u (∥ b)", "relative_intensity": 4, "raman_active": false, "kinetic_energy": "Se 64%, Ta 19%, Pt 17%", "motion": "stretches Pt–Se and Ta–Se"}, {"frequency_cm-1": 262, "symmetry": "B3u (∥ a)", "relative_intensity": 0, "raman_active": false, "kinetic_energy": "Se 63%, Ta 22%, Pt 16%", "motion": "stretches Ta–Se and Pt–Se"}]}, "structure": {"cell": {"a": 11.07, "b": 15.297, "c": 3.587}, "sites": [["Pt", "2a", 0, 0, 0], ["Pt", "4g", 0.1441, 0.2778, 0], ["Ta", "4h", 0.2006, 0.8749, 0.5], ["Se", "4g", 0.0308, 0.8418, 0], ["Se", "4g", 0.2216, 0.9996, 0], ["Se", "4h", 0.0667, 0.3747, 0.5], ["Se", "4h", 0.2347, 0.7085, 0.5]], "relaxed_in": "r²SCAN", "starting_structure": "a calculated one from the Materials Project"}, "ground_state": {"method": "r²SCAN", "program": "dft", "energy_above_hull_meV_per_atom": 0, "magnetic_order": "none"}, "notes_on_the_results": {"notes": ["The Born charges, as means over directions and each element's atoms, are −0.58 for Pt, 3.17 for Ta and −0.58 for Se. A line's dipole needn't follow from the mean Born charges, since their principal values run from −2.10 to 0.23 for Pt, from 1.15 to 4.65 for Ta and from −1.17 to 0.32 for Se.", "The lowest vibration at Γ, at 14 cm⁻¹, is too near zero to tell whether the crystal would distort.", "The remaining notes are on the crystal's structure and ground state.", "At its size, the gap in r²SCAN is typically 20 to 40% too narrow, by our tests, and can be under half the real one."]}, "run_times": {"this_property": ["r²SCAN DFPT Γ-point phonons, permittivity and Born charges with their ground state (26 atoms, 40 k-points, further k-points of its own for the field's response): 15 s on one H100 GPU."]}}